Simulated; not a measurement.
{"formula": "BaMg3Si2", "space_group": "C2/m", "property": "relaxed structure and formation energy", "method": {"name": "r²SCAN", "program": "dft", "known_error": "On alloys and other crystals with few anions or none in our tests, it missed measured formation enthalpies by 0.05 eV per atom and volumes by 1.5% on average. Its competing phases and elements may have used one too. Put on one zero, their energies agreed within 0.13 meV per atom in nine of ten, but about one magnetic run in fifty ended in another state."}, "notes": ["A learned potential took the relaxation's first steps, and DFT finished it. No distortion of lower symmetry was looked for, except any that an order of spins or orbitals brings, so the crystal may be unstable against one.", "The hull is built from a list of measured and predicted phases of these elements, in the same method. Most of those were relaxed by a learned potential and then loosely by DFT, which in a few left the potential's cell as it was.", "The states at the Fermi level are averaged over about 0.1 eV.", "A label such as Ba1 counts that element's sites, in the structure's order.", "The formation energy is relative to bcc Ba, hcp Mg and diamond Si.", "Our list of phases has no other structure of this formula, so none was compared."], "values": {"formation_energy_eV_per_atom": -0.302, "energy_above_hull_meV_per_atom": 50, "cohesive_energy_eV_per_atom": 3.05, "band_gap_eV": 0.0, "states_at_fermi_level_per_eV_per_atom": 0.33, "unenhanced_sommerfeld_coefficient_mJ_per_K2_per_mol_of_atoms": 0.79, "density_g_per_cm3": 3.06, "volume_Å3_per_atom": 24.1, "magnetic_order": "none", "dimensions_of_bonding": 3, "is_polar": false, "nearest_neighbours_Å": {"Mg–Si": 2.67, "Ba–Si": 3.42}, "neighbours": {"Ba1": "6 Si (4 at 3.42 and 2 at 3.53 Å) and 10 Mg (4 at 3.65, 2 at 3.72 and 4 at 3.98 Å)", "Ba2": "6 Si (2 at 3.44, 2 at 3.45 and 2 at 3.63 Å) and 11 Mg at 3.54 to 4.09 Å", "Mg1": "4 Si (2 at 2.75 and 2 at 3.01 Å), 4 Mg at 3.03 Å and 4 Ba at 3.87 Å", "Mg2": "4 Si (2 at 2.78 and 2 at 2.96 Å), 5 Mg (1 at 2.98, 2 at 3.03 and 2 at 3.19 Å) and 3 Ba (1 at 3.54, 1 at 3.72 and 1 at 4.00 Å)", "Mg3": "4 Si (1 at 2.67, 2 at 2.76 and 1 at 2.81 Å), 5 Mg (1 at 2.98, 2 at 3.15 and 2 at 3.29 Å) and 3 Ba (2 at 3.60 and 1 at 3.86 Å)", "Mg4": "4 Si (2 at 2.80, 1 at 2.81 and 1 at 3.08 Å), 3 Mg (1 at 3.01 and 2 at 3.38 Å) and 5 Ba (2 at 3.67, 2 at 3.98 and 1 at 4.09 Å)", "Mg5": "4 Si (1 at 2.69, 1 at 2.80 and 2 at 2.81 Å), 5 Mg (1 at 3.01, 2 at 3.15 and 2 at 3.19 Å) and 3 Ba (2 at 3.65 and 1 at 3.87 Å)", "Si1": "6 Mg (2 at 2.80 and 4 at 2.81 Å) and 3 Ba (1 at 3.53 and 2 at 3.63 Å)", "Si2": "7 Mg at 2.67 to 2.96 Å and 2 Ba at 3.45 Å", "Si3": "5 Mg at 2.78 to 3.08 Å and 4 Ba (2 at 3.42 and 2 at 3.44 Å)"}, "shortest_distances_of_other_pairs_Å": {"Si–Si": 3.6}, "lowest_mixture_of_other_formulas": [{"formula": "Ba5Mg19Si12", "space_group": "P-62m", "share_of_atoms": 0.857, "formation_energy_eV_per_atom": -0.332, "structure_is_by_analogy": true}, {"formula": "BaMgSi", "space_group": "P4/nmm", "share_of_atoms": 0.143, "formation_energy_eV_per_atom": -0.477, "structure_is_from": "the Materials Project"}], "energy_above_that_mixture_meV_per_atom": 50}, "structure": {"cell": {"a": 18.147, "b": 4.445, "c": 11.063, "beta": 103.5}, "sites": [["Ba", "2a", 0, 0, 0], ["Ba", "4i", 0.1543, 0, 0.7051], ["Mg", "2d", 0, 0.5, 0.5], ["Mg", "4i", 0.0457, 0, 0.3458], ["Mg", "4i", 0.2144, 0, 0.3927], ["Mg", "4i", 0.322, 0, 0.025], ["Mg", "4i", 0.3734, 0, 0.7855], ["Si", "4i", 0.1969, 0, 0.1337], ["Si", "4i", 0.355, 0, 0.5367], ["Si", "4i", 0.4735, 0, 0.2211]], "relaxed_in": "r²SCAN", "before_relaxation": {"source": "a calculated one from the Alexandria database", "space_group": "C2/m", "cell": {"a": 18.202, "b": 4.45, "c": 11.104, "beta": 103.79}, "sites": [["Ba", "2a", 0, 0, 0], ["Ba", "4i", 0.1545, 0, 0.7046], ["Mg", "2d", 0, 0.5, 0.5], ["Mg", "4i", 0.0454, 0, 0.3462], ["Mg", "4i", 0.2148, 0, 0.3924], ["Mg", "4i", 0.3229, 0, 0.0265], ["Mg", "4i", 0.3734, 0, 0.7867], ["Si", "4i", 0.1973, 0, 0.1336], ["Si", "4i", 0.356, 0, 0.5372], ["Si", "4i", 0.473, 0, 0.2197]]}}, "notes_on_the_results": {"notes": ["The relaxed crystal is itself among the listed phases, one from Alexandria.", "No lower state came from starting with parallel or opposed spins."]}, "run_times": {"relaxation_and_ground_state": ["The learned potential PET-MAD, first guess at the structure, which DFT may not use (18 atoms): 12 s on 4 vCPUs (AMD EPYC).", "r²SCAN single point (18 atoms, 25 k-points, spin-polarised): 21 s on 4 vCPUs (AMD EPYC).", "r²SCAN single point, 10 runs: from 7 s (18 atoms, 96 k-points, light settings) to 44 s (36 atoms, 48 k-points, spin-polarised, light settings) on 16 vCPUs (AMD EPYC), summing to 3.3 min.", "r²SCAN relaxation, 2 runs (18 atoms, 4 steps): 17 s (108 k-points) and 25 s (240 k-points) on 16 vCPUs (AMD EPYC).", "r²SCAN single point with band energies (18 atoms, 120 k-points, bands at 138 k-points): 75 s on 16 vCPUs (Intel Xeon).", "Together these used 86 vCPU-minutes."]}}